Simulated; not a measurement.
{"formula": "Ti2IrPtCu2In2", "space_group": "P-4m2", "property": "orbital make-up of the electronic states", "method": {"name": "r²SCAN, with Löwdin's projections of the states", "program": "our DFT code", "known_error": "In our tests on 61 crystals, our DFT code and VASP agreed within 0.05 eV on a centre and 1 point on a share nine times in ten, but another choice of orbitals often changes a share by 10 to 60% of itself, and typically moves a centre by 0.1 eV, or by 0.3 for an early metal's d and 0.7 for a metal's p."}, "notes": ["Our DFT code projects the states on free atoms' orbitals, made orthogonal by Löwdin's method, and our own script averages over energy, so counts and shares are approximate.", "A shell's centre is the mean energy of the middle 80% of its filled states, over all its element's atoms, and its marks are the means around their 10% and 90% points. Its count includes its share of the bonds, so a formally empty shell has one too.", "Energies are from the Fermi level, and states are counted down to −12 eV, or −17 for Ti 3d, In 5s and In 5p. A shell may have gaps between its marks, so its centre is a mean and needn't be a level. Weight in a distant band can pull a mark far out, and the centre too.", "Densities of states are of both spins, and are converged to about 5%, except beside narrow peaks and in dips. Those at the Fermi level are averaged over about 0.1 eV, so beside a steep edge they take in its tail.", "The rest of the states lies in shells that aren't named, such as most elements' outer s, or in no orbital, as between the atoms. Most metals' empty p shells aren't projected on, so their neighbours' counts and shares take in part of that weight.", "These states are calculated without spin–orbit coupling, which would split In 5p, Ir 5d and Pt 5d."], "values": {"filled_shells": {"Ti 3d": {"electrons_per_atom": 2.9, "centre_eV": -2.09, "lower_mark_eV": -5.1, "upper_mark_eV": -0.2}, "Ir 5d": {"electrons_per_atom": 8.1, "centre_eV": -2.99, "lower_mark_eV": -4.7, "upper_mark_eV": -1.4}, "Pt 5d": {"electrons_per_atom": 9.0, "centre_eV": -3.85, "lower_mark_eV": -5.3, "upper_mark_eV": -2.2}, "Cu 3d": {"electrons_per_atom": 9.7, "centre_eV": -3.2, "lower_mark_eV": -4.1, "upper_mark_eV": -2.2}, "In 5s": {"electrons_per_atom": 1.2, "centre_eV": -6.89, "lower_mark_eV": -8.9, "upper_mark_eV": -2.1}, "In 5p": {"electrons_per_atom": 2.7, "centre_eV": -3.61, "lower_mark_eV": -6.4, "upper_mark_eV": -0.6}}, "states_at_the_fermi_level_per_eV_per_atom": 0.64, "mean_states_per_eV_per_atom_in_ranges_from_the_fermi_level": {"−1.5 to 0 eV": 0.57, "−0.3 to 0 eV": 0.7, "0 to 0.3 eV": 0.44, "0 to 1.5 eV": 0.76}, "shares_at_the_fermi_level_percent": {"Ti 3d": 59, "In 5p": 13, "Cu 3d": 10, "Ir 5d": 7, "Pt 5d": 3, "In 5s": 1, "the rest": 6}, "states_at_the_fermi_level_per_eV_per_atom_of_its_element": {"Ti 3d": 1.51, "Ir 5d": 0.38, "Pt 5d": 0.16, "Cu 3d": 0.26, "In 5s": 0.02, "In 5p": 0.34}}, "structure": {"cell": {"a": 4.453, "c": 6.314}, "sites": [["Ti", "2g", 0, 0.5, 0.2416], ["Ir", "1a", 0, 0, 0], ["Pt", "1c", 0.5, 0.5, 0.5], ["Cu", "1b", 0.5, 0.5, 0], ["Cu", "1d", 0, 0, 0.5], ["In", "2g", 0, 0.5, 0.7485]], "relaxed_in": "r²SCAN", "starting_structure": "a calculated one from the Open Quantum Materials Database"}, "ground_state": {"method": "r²SCAN", "program": "our DFT code", "energy_above_hull_meV_per_atom": 68, "magnetic_order": "none"}, "notes_on_the_results": {"notes": ["Within 1.5 eV of the Fermi level the density of states, per eV and atom and averaged over about 0.1 eV, is highest (1.97) at +1.45 eV. Within 1.5 eV of the Fermi level it is lowest (0.12) at +0.40 eV."]}, "run_times": {"this_property": ["Our DFT code, r²SCAN single point with density of states (8 atoms, 384 k-points, 2,475-point k-mesh for the density of states): 16 s on 16 vCPUs (AMD EPYC)."]}}